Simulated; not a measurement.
{"formula": "Al4Sb3As", "space_group": "P-43m", "property": "a dopant's or impurity's charge states, levels and formation energy", "of": {"defect": "W on Al's site"}, "series": ["Guests on Al's site in Al4Sb3As (P-43m)", "W on Al's site in different crystals"], "results": {"r²SCAN+rVV10": {"method": {"name": "r²SCAN+rVV10 supercell at one k-point, searched from several starting structures in PBEsol, corrected for its size, and set against HSE06's band edges, with the energies of the states that are stable or nearly so from a larger supercell of 96 atoms at four k-points", "program": "VASP 6.6.1 for the supercells and the alignment of the band edges, and our DFT code for the host's permittivities, gap in HSE06 and competing phases, with our own scripts for the search, the relaxations and the size correction", "known_error": "As it's run here, against 33 measured levels of 4d and 5d metals on a site (21 in Si or Ge), this method was 0.18 eV off on average, or 14% of the gap (35% at worst), and mostly too high, where guessing mid-gap is 26% off. Any that it didn't find in the gap (5) count as at its edge. That passed our mark. The tests of the method as it's run here weren't blind: the calculation, and our rules for which values count, were refined after results on those cases had been seen, though nothing was fitted to them. Formation energies were checked only for 8 interstitial 3d metals in Si, and were 0.43 eV (16%) from measured ones on average, and mostly too low.", "formation_energies": "They are VASP's, all lowered by 0.02 eV, which is our DFT code's difference from it on single points at a charge of +1, each with its own elements. That is because VASP's PAW files here are lighter."}, "values": {"host_band_gap_in_HSE06_eV": 1.42, "stable_charges": [1, 0], "transition_levels": [{"charges": "+1/0", "above_valence_band_eV": 0.8, "below_conduction_band_eV": 0.63}], "formation_energy_with_fermi_level_at_valence_band_top_eV": {"+3": 3.63, "+2": 3.08, "+1": 2.77, "0": 3.56, "-1": 5.13, "-2": 6.95}, "formation_energy_with_fermi_level_in_mid_gap_eV": 3.48, "growth_for_these_energies": {"favours_the_defect": "most", "chemical_potentials_from_elements_at_0_K_eV": {"W": 0.0, "Al": -0.48}, "in_equilibrium_with": ["the phases into which the crystal would decompose, in its place", "elemental Sb", "elemental W", "solid AlSb from the Materials Project"]}, "unpaired_electrons": {"+1": 2, "0": 3}, "capture_of_a_carrier": {"check_of_the_relaxation_energy": {"method": "r²SCAN+rVV10 in VASP, on its own structures, corrected for each cell's size", "in_the_first_supercell_at_one_k_point_eV": 0.19, "in_96_atoms_with_four_k_points_eV": 0.18}, "charge_before": 0, "captures": "hole", "zero_phonon_line_eV": 0.8, "relaxation_energy_eV": 0.19, "mean_phonon_energy_meV": 21, "huang_rhys_factor": 9.3, "classical_barrier_to_nonradiative_capture_eV": 0.47, "emission_peak_if_radiative_eV": 0.6, "emission_width_at_300_K_eV": 0.24}}, "bader_charges": {"method": "Bader's partition of r²SCAN+rVV10's density in our DFT code, on VASP's structures and spins, in units of e. They are usually much smaller than formal charges.", "by_the_cell's_charge": {"+1": {"guest": 0.7, "atom_that_it_replaces": 1.91, "nearest_neighbours": [{"element": "Sb", "count": 3, "mean_charge": -1.38, "in_the_perfect_crystal": -1.87}, {"element": "As", "count": 1, "mean_charge": -1.66, "in_the_perfect_crystal": -2.03}]}, "0": {"guest": 0.62, "atom_that_it_replaces": 1.91, "nearest_neighbours": [{"element": "Sb", "count": 3, "mean_charge": -1.47, "in_the_perfect_crystal": -1.87}, {"element": "As", "count": 1, "mean_charge": -1.79, "in_the_perfect_crystal": -2.03}]}}}, "second_code": {"method": "Our DFT code repeated the stable states in r²SCAN+rVV10 as single points on VASP's structures and spins, with its own PAW files and its own energies of the elements. It then searched each for a lower electronic state, with the spin free and the atoms held. The structures, the band edges, any change in a larger supercell and any hydrogen-like estimate are taken from the first calculation, so those aren't checked.", "levels_above_valence_band": {"(+1/0)": {"VASP_eV": 0.8, "dft_eV": 0.8, "difference_as_percent_of_the_gap": 0.4}}, "formation_energy_from_the_elements_in_mid_gap": {"VASP_eV": 3.98, "dft_eV": 3.96, "difference_as_percent": -0.5}, "search_by_charge": {"+1": "It found no state more than 0.05 eV lower.", "0": "It found no state more than 0.05 eV lower."}}}, "HSE06": {"method": {"name": "HSE06 supercell at one k-point, with the atoms relaxed from where r²SCAN+rVV10 left them after a search in PBEsol, and corrected for its size, with r²SCAN+rVV10's changes of energy in a larger supercell of 96 atoms at four k-points", "program": "Our DFT code, after the semilocal runs in VASP 6.6.1, with our own scripts for the search, the relaxations and the size correction", "known_error": "As it's run here, against 33 measured levels of 4d and 5d metals on a site (21 in Si or Ge), this method was 0.12 eV off on average, or 10% of the gap (32% at worst), and mostly too high, where guessing mid-gap is 26% off. Any that it didn't find in the gap (6) count as at its edge. That passed our mark. The tests of the method as it's run here weren't blind: the calculation, and our rules for which values count, were refined after results on those cases had been seen, though nothing was fitted to them."}, "values": {"host_band_gap_eV": 1.42, "stable_charges": [1, 0], "transition_levels": [{"charges": "+1/0", "above_valence_band_eV": 0.64, "below_conduction_band_eV": 0.79}], "capture_of_a_carrier": {"check_of_the_relaxation_energy": {"method": "r²SCAN+rVV10 in VASP, on its own structures, corrected for each cell's size", "in_the_first_supercell_at_one_k_point_eV": 0.18, "in_96_atoms_with_four_k_points_eV": 0.16}, "charge_before": 1, "captures": "electron", "zero_phonon_line_eV": 0.79, "relaxation_energy_eV": 0.2, "mean_phonon_energy_meV": 22, "huang_rhys_factor": 8.9, "classical_barrier_to_nonradiative_capture_eV": 0.43, "emission_peak_if_radiative_eV": 0.59, "emission_width_at_300_K_eV": 0.25}}}, "DD-RSH-CAM": {"method": {"name": "DD-RSH-CAM supercell at one k-point, with the atoms relaxed from where r²SCAN+rVV10 left them after a search in PBEsol, and corrected for its size, with r²SCAN+rVV10's changes of energy in a larger supercell of 96 atoms at four k-points", "program": "Our DFT code, after the semilocal runs in VASP 6.6.1, with our own scripts for the search, the relaxations and the size correction", "known_error": "As it's run here, against 31 measured levels of 4d and 5d metals on a site (21 in Si or Ge), this method was 0.17 eV off on average, or 13% of the gap (32% at worst), and mostly too high, where guessing mid-gap is 25% off. Any that it didn't find in the gap (6) count as at its edge. That passed our mark. It gave no value for 2 more. The tests of the method as it's run here weren't blind: the calculation, and our rules for which values count, were refined after results on those cases had been seen, though nothing was fitted to them."}, "values": {"host_band_gap_eV": 1.47, "stable_charges": [1, 0, -1], "transition_levels": [{"charges": "+1/0", "above_valence_band_eV": 0.63, "below_conduction_band_eV": 0.84}, {"charges": "0/-1", "above_valence_band_eV": 1.45, "below_conduction_band_eV": 0.02}]}}}, "formation_energy_from_the_elements_in_mid_gap": {"about": "The guest comes from its element at 0 K, and any atom that it replaces returns to its own, so no compound limits their chemical potentials. The Fermi level is in the middle of HSE06's gap, and each method has its own lowest charge there. The elements have r²SCAN's structures and magnetic orders in each method, but for weak moments and moves worth under 0.05 eV, and any change that r²SCAN found in a larger supercell is added in each. Unless it's noted otherwise, the r²SCAN and rev-vdW-DF2 values are VASP's, shifted by our DFT code's difference from it on single points in r²SCAN. The HSE06 value comes from the same code and supercells as its levels, with no dispersion forces. The rev-vdW-DF2 value comes from single points in VASP on r²SCAN's structures and spins, at each charge within 0.5 eV of the lowest in r²SCAN. HSE06's and rev-vdW-DF2's formation energies haven't been checked against measurements. The charge in mid-gap is +1 in r²SCAN+rVV10, 0 in HSE06, +1 in rev-vdW-DF2. HSE06's value rests on elemental W, and a hybrid is poorly suited to a metal with partly filled d bands.", "r²SCAN+rVV10": {"program": "VASP, shifted towards our DFT code", "charge": 1, "energy_eV": 3.96}, "HSE06": {"program": "our DFT code", "charge": 0, "energy_eV": 4.04, "by_charge_with_fermi_level_at_valence_band_top_eV": {"+1": 3.4, "0": 4.04}}, "rev-vdW-DF2": {"program": "VASP, shifted towards our DFT code", "charge": 1, "energy_eV": 4.12}, "agreement": {"on_the_sign": "they agree", "spread_eV": 0.16, "spread_as_percent_of_the_mean_size": 4}}, "explaining_quantities": {"about": "These are for the first supercell, and the charges that came out stable, except those whose energy is only an estimate. Each functional relaxes from the last one's structure, and stops once it's predicted to gain under 8 meV more (16 in r²SCAN, after its first step), so distances may be a few hundredths of an Å off its own minimum, or still the last one's. One k-point can split bonds that should be equal, by as much as 6% for a soft centre in a narrow gap, and so a splitting of that size doesn't show a real distortion. A guest's move off its site may be false too. Orbitals are Kohn–Sham ones at the supercell's one k-point, which misses the band edges, and count from that functional's own valence-band top with no correction for the cell's charge, so they aren't transition levels. The nearest atoms needn't all be bonded.", "host_band_edges_on_r²SCAN+rVV10's_structure_with_the_mean_potentials_aligned": {"r²SCAN+rVV10": {"valence_band_top_eV": 0.0, "conduction_band_bottom_eV": 1.13}, "HSE06": {"valence_band_top_eV": -0.26, "conduction_band_bottom_eV": 1.17}}, "host_static_permittivity_in_r²SCAN_principal_values": [11.3, 11.3, 11.3], "r²SCAN+rVV10": {"moments_and_shares": "within VASP's atomic spheres", "nearest_atoms_of_the_replaced_atom_Å": {"As": [2.51], "Sb": [2.65, 2.65, 2.65]}, "by_charge": {"+1": {"nearest_atoms_Å": {"As": [2.5], "Sb": [2.67, 2.67, 2.67]}, "guest_off_its_site_Å": 0.08, "largest_move_of_a_host_atom_Å": 0.08, "the_cell's_moment_μB": 2, "moment_on_the_guest_μB": 1.72, "highest_filled_orbital": {"eV": -0.32, "percent_on_the_guest": 46}, "lowest_empty_orbital": {"eV": 0.75, "percent_on_the_guest": 62}}, "0": {"nearest_atoms_Å": {"As": [2.51], "Sb": [2.7, 2.71, 2.71]}, "guest_off_its_site_Å": 0.28, "largest_move_of_a_host_atom_Å": 0.28, "the_cell's_moment_μB": 3, "moment_on_the_guest_μB": 2.26, "highest_filled_orbital": {"eV": 0.44, "percent_on_the_guest": 58}, "lowest_empty_orbital": {"eV": 1.19, "percent_on_the_guest": 63}}}}, "HSE06": {"moments_and_shares": "Hirshfeld's and Voronoi's, in our DFT code", "nearest_atoms_of_the_replaced_atom_Å": {"As": [2.51], "Sb": [2.65, 2.65, 2.65]}, "by_charge": {"+1": {"no_atom_moved_in_this_functional": true, "nearest_atoms_Å": {"As": [2.51], "Sb": [2.66, 2.67, 2.67]}, "guest_off_its_site_Å": 0.08, "largest_move_of_a_host_atom_Å": 0.08, "the_cell's_moment_μB": 2, "moment_on_the_guest_μB": 1.73, "highest_filled_orbital": {"eV": -0.42, "percent_on_the_guest": 18}, "lowest_empty_orbital": {"eV": 1.09, "percent_on_the_guest": 39}}, "0": {"nearest_atoms_Å": {"As": [2.5], "Sb": [2.7, 2.7, 2.7]}, "guest_off_its_site_Å": 0.3, "largest_move_of_a_host_atom_Å": 0.29, "the_cell's_moment_μB": 3, "moment_on_the_guest_μB": 2.33, "highest_filled_orbital": {"eV": 0.33, "percent_on_the_guest": 34}, "lowest_empty_orbital": {"eV": 1.52, "percent_on_the_guest": 37}}}}, "DD-RSH-CAM": {"moments_and_shares": "Hirshfeld's and Voronoi's, in our DFT code", "nearest_atoms_of_the_replaced_atom_Å": {"As": [2.51], "Sb": [2.65, 2.65, 2.65]}, "by_charge": {"+1": {"no_atom_moved_in_this_functional": true, "nearest_atoms_Å": {"As": [2.51], "Sb": [2.66, 2.67, 2.67]}, "guest_off_its_site_Å": 0.08, "largest_move_of_a_host_atom_Å": 0.08, "the_cell's_moment_μB": 2, "moment_on_the_guest_μB": 1.81, "highest_filled_orbital": {"eV": -0.47, "percent_on_the_guest": 11}, "lowest_empty_orbital": {"eV": 1.15, "percent_on_the_guest": 38}}, "0": {"nearest_atoms_Å": {"As": [2.51], "Sb": [2.7, 2.7, 2.7]}, "guest_off_its_site_Å": 0.3, "largest_move_of_a_host_atom_Å": 0.3, "the_cell's_moment_μB": 3, "moment_on_the_guest_μB": 2.41, "highest_filled_orbital": {"eV": 0.25, "percent_on_the_guest": 32}, "lowest_empty_orbital": {"eV": 1.58, "percent_on_the_guest": 36}}, "-1": {"nearest_atoms_Å": {"As": [2.53], "Sb": [2.71, 2.72, 2.73]}, "guest_off_its_site_Å": 0.25, "largest_move_of_a_host_atom_Å": 0.26, "the_cell's_moment_μB": 4, "moment_on_the_guest_μB": 2.91, "highest_filled_orbital": {"eV": 0.96, "percent_on_the_guest": 37}, "lowest_empty_orbital": {"eV": 1.84, "percent_on_the_guest": 36}}}}}, "structure": {"host": {"relaxed_in": "r²SCAN+rVV10", "relaxed_by": "our DFT code", "cell": {"a": 6.035}, "sites": [["Al", "4e", 0.2401, 0.2401, 0.2401], ["Sb", "3c", 0, 0.5, 0.5], ["As", "1a", 0, 0, 0]], "starting_structure": "an ordered model of a disordered alloy, made by putting other elements into a structure from the Materials Project or the Crystallography Open Database and relaxing it with the learned potential PET-OMat"}, "defect_in_r²SCAN+rVV10": {"supercell_vectors_Å": [[-6.035, -6.035, 6.035], [-6.035, 6.035, 6.035], [-6.035, 0.0, -12.07]], "the_16_nearest_atoms_from_the_guest_by_charge_Å": {"+1": [["As", -1.45, -1.44, -1.44], ["Sb", 1.61, -1.37, 1.62], ["Sb", -1.38, 1.62, 1.62], ["Sb", 1.61, 1.62, -1.38], ["Al", 0.06, -2.88, -2.88], ["Al", -2.89, 0.07, -2.88], ["Al", -2.9, -2.88, 0.07], ["Al", 0.01, 3.2, -2.84], ["Al", 3.2, -2.85, 0.03], ["Al", 0.02, -2.85, 3.2], ["Al", -2.85, 3.2, 0.02], ["Al", 3.2, 0.03, -2.85], ["Al", -2.86, 0.03, 3.2], ["Al", 3.2, 3.21, 0.09], ["Al", 0.09, 3.21, 3.21], ["Al", 3.21, 0.09, 3.22]], "0": [["As", -1.47, -1.43, -1.43], ["Sb", 1.71, -1.18, 1.73], ["Sb", 1.71, 1.73, -1.18], ["Sb", -1.2, 1.72, 1.71], ["Al", 0.16, -2.79, -2.78], ["Al", -2.82, 0.18, -2.79], ["Al", -2.82, -2.79, 0.19], ["Al", 3.27, -2.69, 0.17], ["Al", 0.15, -2.69, 3.28], ["Al", 0.15, 3.29, -2.69], ["Al", 3.28, 0.18, -2.7], ["Al", -2.72, 3.29, 0.17], ["Al", -2.73, 0.18, 3.28], ["Al", 0.18, 3.33, 3.32], ["Al", 3.32, 0.19, 3.33], ["Al", 3.32, 3.34, 0.18]]}}}, "notes": {"on all the methods": ["Charges from +3 to −3 were calculated, in a supercell of 48 atoms whose images lie 10.5 Å apart. There, at one mean-value k-point, away from Γ, VASP relaxed 72 defect structures with PBEsol, and then, with r²SCAN+rVV10, the best at each charge that the defect held. A relaxation stops, often at its first step in the second functional, once it is predicted to gain under 4 meV more in the first or 8 meV in the second (16 after its first step), and that gain is counted. One that runs out of steps may have up to 50 meV left. The size correction (after Kumagai and Oba) uses a static permittivity of 11.3. Of the structures in PBEsol, 28 began from random distortions, at charges of +2, +1, 0, −1 and −2. Where PBEsol left other forms near the best there, the lowest few were relaxed in r²SCAN+rVV10 too. Last, six in PBEsol began from the best structure of a nearby charge. That stage found no clearly lower state that is counted.", "Only the nearest neighbours are listed, so longer bonds may be left out.", "Every value leaves out spin–orbit coupling, which in r²SCAN+rVV10 narrows the host's gap by 0.18 eV (16%). It is strong in the 5d shell of W, so any level or spin that involves that shell is less sure.", "The host was relaxed with its symmetry kept. On a coarser k-mesh that both codes took, VASP's gap with the supercell's PAW files differs from our DFT code's in HSE06 by +0.018 eV (+1.3%), and in DD-RSH-CAM by +0.088 eV (+6.0%). The conduction-band bottom is set by our DFT code's gap, so depths below it from VASP's cells would change by as much against VASP's own.", "DD-RSH-CAM's share of exact exchange comes from the electronic permittivity in r²SCAN, and wasn't made self-consistent. Fitted to the screening in the random-phase approximation on r²SCAN's bands, its inverse range is 1.16 Å⁻¹.", "The search can still miss a lower structure. In 91 settled defects of a random sample, twelve further random starting structures at each charge that they held lowered the least energy at some Fermi level by over 0.1 eV in 11, in r²SCAN's first supercell. The median of those falls was 0.4 eV (17% of the gap), and the largest 1.9 eV. Counting unstable charges too, 27 of 424 states fell by over 0.1 eV. This record's values include no such further random structures.", "To scale any error here, 0.1 eV is 7% of this crystal's gap in HSE06. The tests and other runs of ours that the methods' notes cite mostly used earlier builds of the programs."], "on r²SCAN+rVV10": ["Aligned by the mean electrostatic potential, HSE06's valence-band top lies 0.26 eV below r²SCAN+rVV10's, and its conduction-band bottom 0.04 eV above r²SCAN+rVV10's, whose gap is 1.13 eV with the supercell's settings. Unless it is said below, a deep level stays put while those edges move, so its depth changes by that edge's shift.", "With r²SCAN+rVV10, VASP also relaxed the states that are stable or nearly so in a larger supercell, of 96 atoms whose images lie 14.8 Å apart, and corrected them likewise. That changed their energies by −0.20 eV at +1, −0.13 eV at 0 and −0.06 eV at −1. In that cell they and the perfect crystal were last relaxed with four k-points in place of one, which by itself changed their energies by up to 0.06 eV. The results include those changes, while the structures and the relaxation that follows a capture are the first cell's. Any other charge takes the change of the nearest one that was repeated. Counting from the valence-band top, the first cell alone gave (+1/0) at 0.73 eV. A still larger cell might move the formation energy by up to as much again, either way.", "No negative state was found to be stable in the gap (though the crossing (0/−1) lies only 0.15 eV inside the conduction band).", "At a charge of +1, with two unpaired electrons and 87% of the atoms' spin on one W, it has 1 As at 2.50 Å and 3 Sb at 2.67 Å, where Al had 1 As at 2.51 Å and 3 Sb at 2.65 Å. At a charge of 0, with three unpaired electrons and 86% of the atoms' spin on one W, it has 1 As at 2.51 Å and 3 Sb at 2.70 Å, where Al had 1 As at 2.51 Å and 3 Sb at 2.65 Å, and lies 0.3 Å off the site.", "These energies put the crystal 26 meV per atom above its competing phases of other formulas, which is within the functional's error, so it is taken as level with them, which narrows the chemical potentials' range or fixes them.", "At a charge of 0 the defect can capture a hole from the valence-band top, which frees 0.80 eV. The atoms then move, by 3.7 amu^½ Å in mass-weighted distance, and give 0.19 eV to phonons, so the emission peaks at 0.60 eV. Of that relaxation, 0.03 eV is the correction for the cell's size, mostly for the ions' polarisation beyond it. The motion and its forces are only those within the cell. By the forces that set off that motion, the phonons' mean energy is 21 meV, and so the Huang–Rhys factor is 9.3. That makes the band 0.15 eV wide at half its height in the cold, and 0.24 eV at 300 K. The two states' parabolas cross 0.47 eV up, which is the classical barrier to capture without light. Any error in HSE06's gap passes into these energies. Stiff modes rule the phonons' mean energy, so the Huang–Rhys factor is a lower bound. This isn't the light of a transition within W's own d or f shells, which wasn't calculated. In our tests of an earlier version of this method in GaN, emission peaks were 0.15 to 0.9 eV too low, or 4 to 26% of its gap.", "Where W has a partly filled d or f shell, its levels are less sure, since r²SCAN misplaces such a shell.", "With the Fermi level at the valence-band top, the formation energy is 8.97 eV at a charge of −3. By these runs that charge is never stable, and in a larger cell the defect may not keep it.", "The chemical potentials rest on energies at 0 K in r²SCAN+rVV10, by our DFT code, of the elements, the host and any competing phases, each relaxed within its symmetry and searched for lower magnetic states in small cells. Those phases were picked from lists of known and predicted crystals by earlier calculations and learned potentials' estimates, so one may have been missed. Unmeasured cells that seem to be only the host with a little of the guest weren't counted."], "on HSE06": ["Our DFT code then relaxed the perfect cell and eight of the defect's structures in HSE06, on the same lattice but without dispersion forces. The perfect cell's atoms moved by up to 0.01 Å, which gained 0.00 eV, and the defect's structures were given the same moves beforehand. The valence-band top and the gap of 1.42 eV are HSE06's by our DFT code for the crystal's own cell, whose atoms were relaxed likewise, but on a k-mesh and with its symmetry kept. That hardly changed the gap.", "At each structure's end our DFT code searched for a lower electronic state, with the net spin free. The atoms were held in that search, so it can miss a state that is lower only once they have moved. For the states that count it found none more than 0.03 eV lower.", "With r²SCAN+rVV10, VASP also relaxed the states that are stable or nearly so in a larger supercell, of 96 atoms whose images lie 14.8 Å apart, and corrected them likewise. That changed their energies by −0.20 eV at +1, −0.13 eV at 0 and −0.06 eV at −1. In that cell they and the perfect crystal were last relaxed with four k-points in place of one, which by itself changed their energies by up to 0.06 eV. HSE06 wasn't run in that cell, and its energies at those charges are given the same changes. Any other charge takes the change of the nearest one that was repeated.", "As the Fermi level rises through the gap, the defect's charge goes from +1 to 0. (+1/0) lies 0.64 eV above the valence-band top and 0.79 eV below the conduction-band bottom. No negative state was found to be stable in the gap (though the crossing (0/−1) lies only 0.03 eV inside the conduction band).", "Counting from the valence-band top, the study from r²SCAN+rVV10's energies, in the same gap, has (+1/0) at 0.80 eV.", "At a charge of +1, with two unpaired electrons and 87% of the atoms' spin on one W, it has 1 As at 2.51 Å and 3 Sb at 2.67 Å, where Al had 1 As at 2.52 Å and 3 Sb at 2.65 Å. At a charge of 0, with three unpaired electrons and 78% of the atoms' spin on one W, it has 1 As at 2.50 Å and 3 Sb at 2.70 Å, where Al had 1 As at 2.52 Å and 3 Sb at 2.65 Å, and lies 0.3 Å off the site.", "The defect's own relaxation in HSE06 gained 0.01 eV at +3, 0.00 eV at +2, 0.00 eV at +1, 0.00 eV at 0, 0.00 eV at −1, 0.01 eV at −2 and 0.02 eV at −3.", "At a charge of +1 the defect can capture an electron from the conduction-band bottom, which frees 0.79 eV. The atoms then move, by 4.1 amu^½ Å in mass-weighted distance, and give 0.20 eV to phonons, so the emission peaks at 0.59 eV. Of that relaxation, 0.02 eV is the correction for the cell's size, mostly for the ions' polarisation beyond it. The motion and its forces are only those within the cell. By the forces that set off that motion, the phonons' mean energy is 22 meV, and so the Huang–Rhys factor is 8.9. That makes the band 0.16 eV wide at half its height in the cold, and 0.25 eV at 300 K. The two states' parabolas cross 0.43 eV up, which is the classical barrier to capture without light. Any error in HSE06's gap passes into these energies. Stiff modes rule the phonons' mean energy, so the Huang–Rhys factor is a lower bound. This isn't the light of a transition within W's own d or f shells, which wasn't calculated. This hybrid's light, as it's calculated here, wasn't checked against measurement.", "Where W has a partly filled d or f shell, its levels are less sure, since its starting structures and spins come from semilocal functionals, and a hybrid too can misplace such a shell."], "on DD-RSH-CAM": ["Our DFT code then relaxed the perfect cell and eight of the defect's structures in DD-RSH-CAM, on the same lattice but without dispersion forces. The perfect cell's atoms hardly moved. The valence-band top and the gap of 1.47 eV are DD-RSH-CAM's by our DFT code for the crystal's own cell, whose atoms were relaxed likewise, but on a k-mesh and with its symmetry kept. That hardly changed the gap. DD-RSH-CAM's share of exact exchange falls from 100% at short range to 10% at long range, which is the inverse of the crystal's electronic permittivity, and is half way between at 0.4 Å.", "At each structure's end our DFT code searched for a lower electronic state, with the net spin free. The atoms were held in that search, so it can miss a state that is lower only once they have moved. For the states that count it found none more than 0.03 eV lower.", "With r²SCAN+rVV10, VASP also relaxed the states that are stable or nearly so in a larger supercell, of 96 atoms whose images lie 14.8 Å apart, and corrected them likewise. That changed their energies by −0.20 eV at +1, −0.13 eV at 0 and −0.06 eV at −1. In that cell they and the perfect crystal were last relaxed with four k-points in place of one, which by itself changed their energies by up to 0.06 eV. DD-RSH-CAM wasn't run in that cell, and its energies at those charges are given the same changes. Any other charge takes the change of the nearest one that was repeated.", "As the Fermi level rises through the gap, the defect's charge goes from +1 to 0, then −1. (+1/0) lies 0.63 eV above the valence-band top and 0.84 eV below the conduction-band bottom. (0/−1) lies 1.45 eV above the valence-band top and 0.02 eV below the conduction-band bottom.", "Counting from the valence-band top, the study from r²SCAN+rVV10's energies, in HSE06's gap of 1.4 eV, has (+1/0) at 0.80 eV. That puts (+1/0) 0.63 eV below HSE06's conduction-band bottom.", "At a charge of +1, with two unpaired electrons and 90% of the atoms' spin on one W, it has 1 As at 2.51 Å and 3 Sb at 2.67 Å, where Al had 1 As at 2.51 Å and 3 Sb at 2.65 Å. At a charge of 0, with three unpaired electrons and 80% of the atoms' spin on one W, it has 1 As at 2.51 Å and 3 Sb at 2.70 Å, where Al had 1 As at 2.51 Å and 3 Sb at 2.65 Å, and lies 0.3 Å off the site. At a charge of −1, with four unpaired electrons and 73% of the atoms' spin on one W, it has 1 As at 2.53 Å and 3 Sb at 2.71 to 2.73 Å, where Al had 1 As at 2.51 Å and 3 Sb at 2.65 Å.", "The defect's own relaxation in DD-RSH-CAM gained 0.01 eV at +3, 0.00 eV at +2, 0.00 eV at +1, 0.00 eV at 0, 0.00 eV at −1, 0.01 eV at −2 and 0.02 eV at −3.", "At a charge of +1 the defect can capture an electron from the conduction-band bottom, which frees 0.84 eV. The atoms then move, by 4.2 amu^½ Å in mass-weighted distance, and give 0.21 eV to phonons, so the emission peaks at 0.63 eV. Of that relaxation, 0.02 eV is the correction for the cell's size, mostly for the ions' polarisation beyond it. The motion and its forces are only those within the cell. By the forces that set off that motion, the phonons' mean energy is 23 meV, and so the Huang–Rhys factor is 9.2. That makes the band 0.16 eV wide at half its height in the cold, and 0.25 eV at 300 K. The two states' parabolas cross 0.48 eV up, which is the classical barrier to capture without light. Any error in DD-RSH-CAM's gap passes into these energies. Stiff modes rule the phonons' mean energy, so the Huang–Rhys factor is a lower bound. This isn't the light of a transition within W's own d or f shells, which wasn't calculated. This hybrid's light, as it's calculated here, wasn't checked against measurement.", "Where W has a partly filled d or f shell, its levels are less sure, since its starting structures and spins come from semilocal functionals, and a hybrid too can misplace such a shell.", "The level (0/−1) lies so near the conduction-band bottom that the charge −1 may not be stable."]}, "run_times": ["HSE06 single point, with a search for lower states, in our DFT code, 2 runs (48 atoms): 194 to 762 s each on 8 vCPUs (Intel Xeon).", "HSE06 relaxation, with a search for lower states, in our DFT code, 9 runs (48 atoms): 167 to 2,367 s each on 8 vCPUs (AMD EPYC, Intel Xeon).", "HSE06 band edges of the host in our DFT code, 2 runs (8 atoms): 10 to 18 s each on 16 vCPUs (Intel Xeon).", "HSE06 relaxation of the host's own cell in our DFT code (8 atoms): 12 s on 8 vCPUs (Intel Xeon).", "DD-RSH-CAM single point, with a search for lower states, in our DFT code, 2 runs (48 atoms): 275 to 481 s each on 8 vCPUs (AMD EPYC, Intel Xeon).", "DD-RSH-CAM relaxation, with a search for lower states, in our DFT code, 9 runs (48 atoms): 150 to 1,807 s each on 8 vCPUs (AMD EPYC, Intel Xeon).", "DD-RSH-CAM band edges of the host in our DFT code, 2 runs (8 atoms): 21 to 41 s each on 16 vCPUs (Intel Xeon).", "DD-RSH-CAM relaxation of the host's own cell in our DFT code (8 atoms): 22 s on 8 vCPUs (Intel Xeon).", "HSE06 single point of a reference in our DFT code, 2 runs (1 atoms): 9 to 14 s each on 8 vCPUs (AMD EPYC).", "r²SCAN+rVV10 single point, with a search for lower states, in our DFT code, 3 runs (48 atoms): 64 to 144 s each on 8 vCPUs (AMD EPYC, Intel Xeon).", "r²SCAN+rVV10 single point of a reference in our DFT code, 2 runs (1 atoms): 4 to 9 s each on 8 vCPUs (AMD EPYC, Intel Xeon)."]}